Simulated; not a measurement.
{"formula": "CrPa(AsO4)2", "space_group": "Cm", "property": "magnetic ground state among collinear orders", "method": {"name": "r²SCAN+U (U = 1 eV on Cr)", "program": "dft", "known_error": "On oxides and halides with a U in our tests, it told rightly whether a magnet has a net moment or is an antiferromagnet in 158 of 184, missed measured ordered moments by 0.3 μB on average, and gave an order to 10 of 11 that really have none."}, "notes": ["The moments are spins alone, and a site's is that within a sphere whose radius is about 0.4 of its atom's shortest bond.", "The values with spin–orbit coupling rest on a further run, with no atom moved and the spins started along c. All the others leave it out.", "Moments that are too large can reverse the polarisation's sign, as they do in iron.", "Few compounds of Pa have been made, so a missing competing phase is likelier than usual.", "A partly filled 5f shell has several states in r²SCAN, and a calculation can end in one that is up to 0.1 eV per atom above the lowest, with another gap and another ranking of the magnetic orders. An order of the 5f electrons can distort a crystal far more here than it really does: in our tests it strained a cubic one by 3.5%.", "The moments on protactinium are the spins alone, without the orbital moment, which opposes the spin and is usually as large or larger. The real moments on protactinium, and their order, may be quite different, or they may vanish."], "caution": "Some of these results are doubtful; see the notes after them.", "values": {"magnetic_order": "ferrimagnetic", "kind_of_order_is_decided_in_this_method": false, "net_moment_μB_per_formula_unit": 3.04, "magnetisation_T": 0.22, "site_moments_μB": {"Cr": 3.28, "Pa": -0.78}, "with_spin_orbit": {"sizes_of_spin_moments_μB": {"Cr": 3.3, "Pa": 0.69}, "net_spin_moment_μB_per_formula_unit": 3.19}, "without_it_on_the_same_k_points": {"sizes_of_spin_moments_μB": {"Cr": 3.28, "Pa": 0.78}, "net_spin_moment_μB_per_formula_unit": 3.04}, "list_of_orders_from_another_structure_or_filling": [{"order": "parallel spins on Cr with Pa opposed", "energy_meV_per_magnetic_atom": 0}, {"order": "spins opposed in 1/4 of the Cr–Cr pairs at 5.89 Å, half at 6.42 Å and 1/4 at 6.98 Å", "energy_meV_per_magnetic_atom": 3.0}, {"order": "spins opposed in half of the Cr–Cr pairs at 5.89 Å, all at 6.42 Å and half at 6.98 Å", "energy_meV_per_magnetic_atom": 7.5}, {"order": "spins opposed in all of the Cr–Cr pairs at 5.89 Å, none at 6.42 Å and none at 6.98 Å", "energy_meV_per_magnetic_atom": 8.1}]}, "structure": {"cell": {"a": 9.39, "b": 6.912, "c": 6.482, "beta": 131.15}, "sites": [["Cr", "2a", 0, 0, 0], ["Pa", "2a", 0.4873, 0, 0.6908], ["As", "2a", 0.4747, 0, 0.1793], ["As", "2a", 0.9778, 0, 0.4367], ["O", "2a", 0.1777, 0, 0.4874], ["O", "2a", 0.2813, 0, 0.1499], ["O", "2a", 0.6487, 0, 0.5233], ["O", "2a", 0.8156, 0, 0.0866], ["O", "4b", 0.4627, 0.3114, 0.5809], ["O", "4b", 0.4905, 0.1873, 0.0222]], "relaxed_in": "r²SCAN+U (U = 1 eV on Cr)", "starting_structure": "a calculated one from the Alexandria database"}, "ground_state": {"method": "r²SCAN+U", "program": "dft", "energy_above_hull_meV_per_atom": 252}, "notes_on_the_results": {"notes": ["By their coarse meshes of k-points, the list's energies can be several meV off.", "The runs in the list of orders had another structure, spin state or filling of the orbitals than the ground state, so their energies don't measure the coupling of its spins.", "The polarisation is averaged over about 0.1 eV, and is negative since it favours the minority spin.", "The crystal's relaxation began in space group I-4m2 with 12 atoms in the primitive cell, and didn't keep that symmetry.", "The magnetic order is undecided, since the lowest states are too close to rank with confidence. One of them has opposed spins and no net moment, and the values are for another. Spins are opposed in all of the Cr–Pa pairs at 3.74 Å and in all at 3.81 Å.", "This is the lowest state found from nine collinear starts. The list's distances and energies, per Cr or Pa atom, are from rougher runs with fewer k-points, on the structure to which parallel spins first relaxed. With the two compared states relaxed and with the full k-points, the best other state whose large spins aren't parallel (spins opposed in half of the pairs at 5.89 Å, all at 6.42 Å and half at 6.98 Å) lies 0.1 meV per Cr or Pa atom higher. The list leaves out further states, from +60 up.", "Parallel spins gain 25 meV per Cr or Pa atom on leaving the crystal's symmetry, under which the electrons share a degenerate level's orbitals equally. That comes from filling some of those orbitals rather than others, together with the distortion, and mostly from the filling if the atoms hardly move.", "The electrons with a U may settle in several states, and this is the lowest that a search found in this cell. The orbitals with a U have less symmetry than the starting structure, and the atoms were free to follow.", "The ground state's Fermi level lies about 0.2 eV above a gap of about 1.3 eV, with 1 electron between them for every 12 atoms. It isn't a half-metal: the minority spin has a gap of 0.60 eV, but the bands that touch have opposite spins. r²SCAN puts the filled 5f levels of protactinium too high and the empty ones too low, which can close a gap, and then makes its magnetic order and spin polarisation unreliable.", "The crystal comes out as a metal with its U, which suits insulators: a U favours moments, and an order of charges or orbitals that would open a gap can be missed.", "Spin–orbit coupling takes the ground state's density of states at the Fermi level from 0.20 to 0.37 per eV per atom."]}}